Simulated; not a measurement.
{"formula": "Ti5ZnGa4", "space_group": "P4/mmm", "property": "magnetic ground state among collinear orders", "method": {"name": "r²SCAN", "program": "dft", "known_error": "On metals with no moment on V to Ni or in an f shell in our tests, it told rightly whether a magnet has a net moment or is an antiferromagnet in 4 of 7, gave moments to 7 of 18 that have no magnetic order, and made weak magnets' moments several times too large. Its competing phases and elements may have used any of our builds. Put on one zero, their energies agreed within 0.13 meV per atom in nine of ten, but about one magnetic run in fifty ended in another state."}, "notes": ["The moments are spins alone, and a site's is that within a sphere whose radius is about 0.4 of its atom's shortest bond.", "A label such as Ti1 counts that element's sites, in the structure's order.", "r²SCAN can give a metal moments that are too large, or that the real one lacks, and can choose the wrong order."], "caution": "Some of these results are doubtful; see the notes after them.", "values": {"magnetic_order": "antiferromagnetic", "kind_of_order_is_decided_in_this_method": false, "net_moment_μB_per_formula_unit": 0.0, "site_moments_μB": {"Ti1": [0.06, -0.06], "Ti2": [0.05, -0.05], "Ti3": [0.82, -0.82]}, "list_of_orders": [{"order": "spins opposed in 1/4 of the Ti3–Ti3 pairs at 2.80 Å, none at 3.92 Å, half at 3.95 Å and none at 15.86 Å", "energy_meV_per_magnetic_atom": -0.5}, {"order": "parallel spins", "energy_meV_per_magnetic_atom": 0}, {"order": "the ground state's order (spins opposed in none of the Ti3–Ti3 pairs at 2.80 Å, all at 3.92 Å, none at 3.95 Å and none at 15.86 Å)", "energy_meV_per_magnetic_atom": 0.8}, {"order": "spins opposed in none of the Ti3–Ti3 pairs at 2.80 Å, none at 3.92 Å, none at 3.95 Å and all at 15.86 Å", "energy_meV_per_magnetic_atom": 3.5}, {"order": "spins opposed in all of the Ti3–Ti3 pairs at 2.80 Å, none at 3.92 Å, none at 3.95 Å and none at 15.86 Å (0.2 μB on Ti)", "energy_meV_per_magnetic_atom": 41}]}, "structure": {"cell": {"a": 2.796, "c": 19.777}, "sites": [["Ti", "1a", 0, 0, 0], ["Ti", "2g", 0, 0, 0.1999], ["Ti", "2g", 0, 0, 0.4009], ["Zn", "1d", 0.5, 0.5, 0.5], ["Ga", "2h", 0.5, 0.5, 0.1], ["Ga", "2h", 0.5, 0.5, 0.2999]], "relaxed_in": "r²SCAN", "starting_structure": "a calculated one from the Alexandria database"}, "ground_state": {"method": "r²SCAN", "program": "dft", "energy_above_hull_meV_per_atom": 15}, "notes_on_the_results": {"notes": ["By their coarse meshes of k-points, the list's energies can be several meV off.", "The magnetic order is undecided, since the lowest states are too close to rank with confidence. One of them has a net moment of 1.8 μB per formula unit, and the values are for another. Spins are parallel out to 2.80 Å, and opposed in all of the Ti3–Ti3 pairs at 3.92 Å and in none at 3.95 Å. The spins form (001) layers 3.9 to 15.9 Å apart, two up and two down.", "This is the lowest state found from 14 collinear starts. The list's distances and energies, per magnetic atom, are from rougher runs with fewer k-points, on the structure relaxed from parallel spins. With the full k-points, and relaxed only where that promised a gain, this state lies 2.1 meV per magnetic atom below parallel spins. Relaxing this order promised next to no gain, so its structure is the one to which the parallel start relaxed. The order that is lowest in the list ends 0.1 meV per magnetic atom above this one. The list leaves out further states, from +3.9 up. The atoms that count as magnetic here are 2/5 of the Ti.", "By our own fit to the orders' energies, the couplings compete. So a non-collinear order, which this search leaves out, may be lower."]}}